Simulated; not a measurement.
{"formula": "LiLaSe2", "space_group": "R-3m", "property": "refractive index and optical absorption", "method": {"name": "r²SCAN+rVV10 by independent particles, moved to HSE06's gap, without excitons, local fields, phonons or spin–orbit coupling", "program": "dft", "known_error": "In our tests on 54 crystals with direct gaps over 1.2 eV, it missed the refractive index measured below the gap by 3% on average, while Abbe numbers were about a quarter too high, and absorption near the edge was often only half the measured."}, "notes": ["r²SCAN+rVV10 misplaces the f levels of La, so the transitions from or to them are unreliable.", "The onsets share the error of HSE06's gap. In our tests on 150 semiconductors to which it gave 1 to 4 eV, HSE06 missed the measured gap by 0.3 eV on average, and was up to about 1 eV too narrow in ionic ones.", "Coordinates of k are in the reciprocal axes of the conventional cell.", "The remaining notes are on the crystal's structure and ground state.", "The gap in r²SCAN+rVV10 is typically 20 to 30% too narrow, by our tests."], "caution": "Some of these results are doubtful; see the notes after them.", "structure": {"cell": {"a": 4.285, "c": 19.367}, "sites": [["Li", "3a", 0, 0, 0], ["La", "3b", 0, 0, 0.5], ["Se", "6c", 0, 0, 0.2539]], "relaxed_in": "r²SCAN+rVV10", "starting_structure": "a calculated one, made by putting other elements into a structure from the Materials Project or the Crystallography Open Database and relaxing it with the learned potential PET-OMat"}, "values": {"refractive_index_at_long_wavelengths": 2.47, "electronic_permittivity": 6.1, "refractive_index_at_589_nm": 2.66, "refractive_index_at_589_nm_by_polarisation": {"across c": 2.69, "along c": 2.59}, "birefringence_at_long_wavelengths": 0.089, "birefringence_at_589_nm": 0.099, "abbe_number": null, "onset_of_direct_absorption_at_1_per_μm_eV": 3.21, "onset_above_band_gap_eV": 0.82, "onset_of_direct_absorption_at_10_per_μm_eV": 3.23, "direct_absorption_at_589_nm_per_μm": 0, "efficiency_of_an_ideal_solar_cell_0.5_μm_thick_by_direct_absorption_percent": 2.0}, "ground_state": {"method": "r²SCAN+rVV10", "program": "dft", "energy_above_hull_meV_per_atom": 42, "magnetic_order": "none"}, "notes_on_the_results": {"notes": ["Every transition is moved up by 0.43 eV, which makes the least direct gap 3.21 eV, as in HSE06. The band gap in HSE06 is 2.39 eV, and without phonons nothing is absorbed between the two.", "The transition across r²SCAN+rVV10's least direct gap, at a point near k = (0.05, 0.48, 1), is allowed: its Kane energy 2|p|²/m is 1.77 eV, as a mean over polarisations (0.84 across c and 3.6 along c).", "Up to 10 eV, the mean ε₂, smoothed by 0.1 eV, has peaks of 8.3 at 3.9 eV and 13 at 6.4 eV.", "The mean index rises by 0.1767 from 656 to 486 nm, for an Abbe number of 9.4, which doesn't count, since with phonons the crystal would absorb some of that light across its indirect gap.", "Sunlight (AM1.5G) offers 7.6 mA/cm² above the band gap of 2.39 eV, of which a film 500 nm thick on a mirror, with no reflection at its front, absorbs 1.0 by direct transitions. With only the radiative loss of a perfect absorber with that gap, a film's efficiency would be 2.0%. With so indirect a gap a real film also absorbs with a phonon's help, as silicon does, and could be far more efficient.", "Spin–orbit coupling, which is left out, narrows the band gap by 0.06 eV, and may move the onsets by as much.", "The remaining notes are on the crystal's structure and ground state.", "Learned potentials relaxed some other structures of this formula and put them higher, and DFT didn't calculate them, so one may still be lower."]}, "run_times": {"this_property": ["HSE06 single point with band energies (4 atoms, 108 k-points, bands at 4 k-points): 9 s on 16 vCPUs (Intel Xeon).", "r²SCAN+rVV10 single point with independent-particle optics (4 atoms, 196 k-points, 55 bands, k·p interpolation between the k-points): 26 s on 4 vCPUs (Intel Xeon).", "r²SCAN+rVV10 single point with independent-particle optics (4 atoms, 196 k-points, 1 k-point for the optics, 21 empty bands): 11 s on 4 vCPUs (Intel Xeon).", "Together these used 4.9 vCPU-minutes."]}}